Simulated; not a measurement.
{"formula": "Ba2CuFe2F14", "space_group": "C2/c", "property": "refractive index and optical absorption", "method": {"name": "r²SCAN+U by independent particles, moved to HSE06's gap, without excitons, local fields, phonons or spin–orbit coupling", "program": "dft", "known_error": "Our tests don't cover a spectrum that fails its checks."}, "notes": ["In a magnet one shift for all transitions is crude, and those within an ion's own shell, which colour many such crystals, are missing.", "HSE06 can hold up moments and open a false gap in a compound that is really a metal, as many with one d electron or a mixed valence are.", "Coordinates of k are in the reciprocal axes of the conventional cell.", "The remaining notes are on the crystal's structure and ground state.", "r²SCAN+U can choose the wrong magnetic order, or give one to a crystal that really has none."], "caution": "Some of these results are doubtful; see the notes after them.", "structure": {"cell": {"a": 13.963, "b": 5.136, "c": 15.175, "beta": 93.84}, "sites": [["Ba", "8f", 0.181, 0.4916, 0.1245], ["Cu", "4a", 0, 0, 0], ["Fe", "8f", 0.1176, 0.5062, 0.3749], ["F", "8f", 0.0052, 0.4662, 0.667], ["F", "8f", 0.0771, 0.0396, 0.1037], ["F", "8f", 0.0693, 0.3105, 0.4795], ["F", "8f", 0.1, 0.1906, 0.9443], ["F", "8f", 0.1446, 0.2126, 0.315], ["F", "8f", 0.1814, 0.2998, 0.7884], ["F", "8f", 0.2352, 0.5182, 0.9414]], "relaxed_in": "r²SCAN+U (U = 2.5 eV on Fe)", "starting_structure": "a calculated one from the Alexandria database"}, "values": {"refractive_index_at_589_nm": null, "onset_of_direct_absorption_at_1_per_μm_eV": null}, "ground_state": {"method": "r²SCAN+U", "program": "dft", "energy_above_hull_meV_per_atom": 45, "magnetic_order": "ferrimagnetic", "kind_of_order_is_decided_in_this_method": false}, "notes_on_the_results": {"notes": ["The unshifted direct gap is under 0.15 eV. The dipoles grow as one over that gap, and a shift doesn't shrink them, so the absorption near the edge can be far too high. So none of the figures in these notes is given as a value.", "Optical spectrum by independent particles, in the DFT code with r²SCAN+U, without excitons, local fields, phonons or spin–orbit coupling. Every transition is moved up by 0.07 eV, which makes the least direct gap 0.14 eV, as in HSE06. That is also its band gap, to within 0.02 eV.", "The transition across r²SCAN+U's least direct gap, at a point near k = (0.18, 0.3, 0.01), is weak: its Kane energy 2|p|²/m is 0.02 eV, as a mean over polarisations. That is summed over the 2 transitions within about 0.03 eV of the lowest. No transition at that point up to 3.0 eV higher has a mean Kane energy of 1 eV. But absorption is strong just above that gap, from transitions at other k-points, so this one doesn't describe the edge, which is given no Kane energy.", "Averaged over polarisations, absorption reaches 1 per μm (10⁴ cm⁻¹) at 0.14 eV, which is 0.01 eV above the band gap of 0.13 eV, and 10 per μm at 0.18 eV. At 589 nm (2.10 eV) it is 4.6 per μm.", "The polarisations' onsets lie close together: their spread, from where one reaches 1 per μm to where all do, is 0.04 eV.", "Up to 7 eV, the mean ε₂, smoothed by 0.1 eV, has 7 peaks, of which the lowest in energy and the most prominent are 35 at 0.2 eV, 1.4 at 0.8 eV, 1.7 at 1.9 eV and 2.5 at 3.6 eV.", "With the ions held, the mean permittivity is 35.97 in the static limit, for a long-wave index of 6.00 and a birefringence of 4.422. At 589 nm the mean refractive index is 1.58 (1.35 at 28° from c, 1.40 along b and 1.93 at 32° from a), with a birefringence of 0.574. That photon's energy lies above the direct gap, so the index there is the real part of a complex one, and can change fast with the wavelength. The mean index doesn't rise from 656 nm to 486, where it is 1.99 and 1.71, so it has no Abbe number.", "Sunlight (AM1.5G) offers 69.0 mA/cm² above the band gap of 0.13 eV, of which a film 500 nm thick on a mirror, with no reflection at its front, absorbs 55.6. With only the radiative loss of a perfect absorber with that gap, the film's efficiency would be 0.2%.", "The remaining notes are on the crystal's structure and ground state.", "The magnetic order is undecided, since the lowest states are too close to rank with confidence.", "The crystal has moments on Cu, which has no U, and in our tests on such compounds so narrow a gap in r²SCAN+U was typically a seventh of HSE06's."]}, "run_times": {"this_property": ["HSE06 single point with band energies, 4 runs (38 atoms, 15 k-points, spin-polarised): from 1.7 min to 3.5 min (both of those: bands at 7 k-points) on 32 vCPUs (Intel Xeon), summing to 9.4 min.", "PBEsol+U single point, 6 runs (38 atoms, 9 k-points, spin-polarised): 32 to 49 s each on 4 vCPUs (Intel Xeon), summing to 4.2 min.", "PBEsol+U search for the lowest filling of the orbitals (38 atoms, 9 k-points, spin-polarised, light settings): 8.1 min on 4 vCPUs (Intel Xeon).", "r²SCAN+U single point with independent-particle optics (38 atoms, 180 k-points, 90-point k-mesh for the optics, 331 bands, k·p interpolation between the k-points, spin-polarised): 5.5 min on 16 vCPUs (Intel Xeon).", "r²SCAN+U single point with independent-particle optics (38 atoms, 180 k-points, 1 k-point for the optics, 84 empty bands, spin-polarised): 8.6 min on 16 vCPUs (Intel Xeon).", "Together these used 9.6 vCPU-hours."]}}